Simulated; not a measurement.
{"formula": "W7Mo", "space_group": "Im-3m", "property": "phonon spectrum", "method": {"name": "harmonic phonons by finite displacements in r²SCAN", "program": "The DFT code for the forces and phonopy 4.13 for the interpolation, with our own scripts for the force constants and sums", "known_error": "In our tests on crystals that r²SCAN makes metals without moments, the entropy at 298 K was typically 2% from the measured one and at worst 13% too low (13 crystals), the highest optical frequency at Γ, without any longitudinal shift, typically 4% and at worst 14% (14), and the zone's boundary wasn't tested."}, "notes": ["The force constants are from frozen waves at 3 distinct wavevectors, on a superlattice that is at least 10 Å across.", "The electrons are smeared by 0.15 eV, which weakens any anomaly that comes from the Fermi surface.", "The sums over the modes are given whether or not the crystal survives to each temperature, and leave out anharmonicity, thermal expansion and the electrons' part.", "The k-points can move a metal's low modes far: in our tests a denser mesh raised one by half in one metal, and made a large imaginary one real in another.", "An instability that the Fermi surface causes between the calculated wavevectors could be missed, as could a weak one to a uniform strain.", "The Debye temperature is that of a Debye spectrum with the same mean frequency, and can lie far from the usual one, which rests on the sound waves.", "The dispersion's lines are in the reciprocal axes of the conventional cell, and run from Γ up to the wave that doubles the primitive cell. A point with * is interpolated, which is least sure for the lowest branches, and can make a real mode imaginary.", "The values leave out spin–orbit coupling."], "values": {"has_imaginary_modes": false, "highest_frequency_cm-1": 249, "optical_frequencies_at_gamma_cm-1": [119, 131, 131, 134, 134, 134, 153, 153, 153, 162, 162, 162, 184, 184, 184, 221, 221, 221, 249, 249, 249], "frequencies_at_zone_boundary_cm-1": {"N": [100, 104, 105, 109, 146, 150, 152, 153, 161, 163, 165, 166, 168, 168, 170, 180, 185, 197, 200, 200, 205, 233, 235, 236], "H": [129, 129, 129, 133, 133, 133, 134, 134, 134, 146, 146, 146, 180, 180, 180, 192, 192, 192, 201, 203, 203, 239, 239, 239]}, "dispersion_cm-1": {"(ζ, 0, 0)": {"ζ = 0": [0, 0, 0, 119, 131, 131, 134, 134, 134, 153, 153, 153, 162, 162, 162, 184, 184, 184, 221, 221, 221, 249, 249, 249], "ζ = 1/4*": [42, 42, 66, 123, 131, 135, 135, 141, 146, 155, 155, 155, 162, 162, 168, 180, 180, 196, 217, 217, 217, 245, 246, 246], "ζ = 1/2*": [81, 81, 124, 126, 131, 137, 137, 153, 153, 154, 160, 162, 162, 162, 174, 174, 182, 206, 206, 207, 210, 240, 240, 241], "ζ = 3/4*": [112, 112, 128, 132, 138, 138, 140, 140, 144, 153, 153, 154, 172, 176, 177, 177, 195, 196, 196, 203, 205, 238, 238, 243], "ζ = 1": [129, 129, 129, 133, 133, 133, 134, 134, 134, 146, 146, 146, 180, 180, 180, 192, 192, 192, 201, 203, 203, 239, 239, 239]}, "(ζ, ζ, 0)": {"ζ = 0": [0, 0, 0, 119, 131, 131, 134, 134, 134, 153, 153, 153, 162, 162, 162, 184, 184, 184, 221, 221, 221, 249, 249, 249], "ζ = 1/8*": [28, 30, 48, 122, 132, 134, 135, 138, 138, 152, 155, 156, 162, 163, 165, 182, 186, 186, 219, 219, 220, 247, 247, 247], "ζ = 1/4*": [56, 57, 93, 124, 135, 140, 140, 142, 145, 152, 158, 161, 163, 164, 173, 177, 191, 192, 210, 213, 215, 241, 242, 243], "ζ = 3/8*": [82, 82, 117, 127, 133, 141, 149, 150, 151, 159, 163, 164, 167, 171, 173, 180, 189, 198, 200, 204, 208, 235, 237, 238], "ζ = 1/2": [100, 104, 105, 109, 146, 150, 152, 153, 161, 163, 165, 166, 168, 168, 170, 180, 185, 197, 200, 200, 205, 233, 235, 236]}, "(ζ, ζ, ζ)": {"ζ = 0": [0, 0, 0, 119, 131, 131, 134, 134, 134, 153, 153, 153, 162, 162, 162, 184, 184, 184, 221, 221, 221, 249, 249, 249], "ζ = 1/4*": [71, 71, 109, 133, 138, 138, 145, 146, 146, 148, 158, 158, 171, 171, 173, 187, 188, 188, 206, 206, 213, 237, 240, 240], "ζ = 1/2*": [132, 132, 132, 133, 133, 139, 139, 139, 163, 170, 170, 170, 173, 179, 179, 179, 191, 191, 192, 192, 192, 230, 230, 230], "ζ = 3/4*": [116, 116, 124, 126, 129, 129, 156, 156, 157, 161, 163, 163, 172, 172, 172, 177, 184, 184, 196, 203, 203, 238, 238, 239], "ζ = 1": [129, 129, 129, 133, 133, 133, 134, 134, 134, 146, 146, 146, 180, 180, 180, 192, 192, 192, 201, 203, 203, 239, 239, 239]}}, "density_of_states": {"bin_width_cm-1": 20, "percent_of_modes": [0, 0, 1, 1, 3, 5, 13, 20, 23, 12, 10, 10, 3]}, "mean_frequency_cm-1": 168, "mean_frequency_by_element_cm-1": {"W": 160, "Mo": 218}, "debye_temperature_of_the_mean_frequency_K": 322, "widest_gap_cm-1": 9, "branch_groups": [{"branches": 21, "range_cm-1": [0, 221], "kinetic_energy_percent": {"W": 96}}, {"branches": 3, "range_cm-1": [230, 249], "kinetic_energy_percent": {"Mo": 75, "W": 25}}], "zero_point_energy_meV_per_atom": 31.2, "vibrational_free_energy_meV_per_atom": {"50 K": 31, "100 K": 28, "200 K": 11, "298 K": -17, "600 K": -146, "1000 K": -376}, "vibrational_entropy_J_per_K_mol_atoms": {"50 K": 1.9, "100 K": 9.3, "200 K": 22.7, "298 K": 31.8, "600 K": 48.7, "1000 K": 61.4}, "isochoric_heat_capacity_J_per_K_mol_atoms": {"50 K": 5.6, "100 K": 15.7, "200 K": 22.0, "298 K": 23.6, "600 K": 24.6, "1000 K": 24.8}, "isochoric_specific_heat_at_298_K_J_per_g_K": 0.136, "mean_on_site_force_constant_N_per_m": {"W": 293, "Mo": 277}, "rms_displacement_along_one_axis_at_298_K_Å": {"W": 0.046, "Mo": 0.047}, "rms_displacement_along_one_axis_at_0_K_Å": {"W": 0.025, "Mo": 0.029}}, "structure": {"cell": {"a": 6.336}, "sites": [["W", "6b", 0, 0.5, 0.5], ["W", "8c", 0.25, 0.25, 0.25], ["Mo", "2a", 0, 0, 0]], "relaxed_in": "r²SCAN", "starting_structure": "an ordered model of a disordered alloy, made by putting other elements into a structure from the Materials Project or the Crystallography Open Database and relaxing it with the learned potential PET-OMat"}, "ground_state": {"method": "r²SCAN", "program": "dft", "energy_above_hull_meV_per_atom": 8, "magnetic_order": "none"}, "notes_on_the_results": {"notes": ["The zone's boundary is listed only where a wave doubles the cell. The softest mode there has 100% of its kinetic energy on W, and moves the atoms mostly across the wavevector. W moves furthest.", "The remaining notes are on the crystal's structure and ground state.", "The crystal lies 8 meV per atom above another structure of this formula, one from Alexandria in space group R-3m."]}, "run_times": {"this_property": ["r²SCAN single point (8 atoms, 864 k-points): 13 s on 4 vCPUs (AMD EPYC).", "r²SCAN single point, 10 runs: from 26 s (8 atoms, 864 k-points) to 77 s (16 atoms, 432 k-points) on 16 vCPUs (AMD EPYC), summing to 8.7 min.", "phonopy, phonon spectrum and thermal properties from given force constants (8 atoms): 1 s on 4 vCPUs (Intel Xeon).", "phonopy, phonon density of states from given force constants (8 atoms): 1 s on 4 vCPUs (Intel Xeon).", "phonopy, phonon dispersion from given force constants (8 atoms): 1 s on 4 vCPUs (Intel Xeon).", "Together these used 2.3 vCPU-hours."]}}